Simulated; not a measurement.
{"formula": "TbAgSn", "space_group": "P6_3mc", "property": "electric field gradients and quadrupole couplings", "method": {"name": "r²SCAN", "program": "our DFT code", "known_error": "In our tests on 74 crystals, 83 quadrupole couplings of various elements lay typically 10% from the measured ones, and within 25% four times in five, though small ones can be far off."}, "notes": ["The gradients are for atoms at rest. Vzz is the tensor's principal value of largest size.", "Spin–orbit coupling is left out, which can move the gradients at and beside Sn. In our tests it moved some heavy elements' by next to nothing, and Bi's in Bi₂Se₃ by over half.", "In our tests on five metals of lanthanides with 4f in the core, each relaxed in both codes, our DFT code's and VASP's gradients at atoms other than the lanthanide and Pt differed by up to a quarter, and small ones and their asymmetries by more.", "The remaining notes are on the crystal's structure and ground state.", "Tb is calculated as trivalent, with its 4f electrons held in the core, so their moment and levels are left out. Its PAW file is pslibrary's, regenerated with an added f projector that was set by agreement with VASP.", "The ground state's values with spin–orbit coupling are our DFT code's without it, plus the changes that VASP finds in r²SCAN, since our DFT code can't add it with our PAW files that hold 4f electrons in the core."], "caution": "Some of these results are doubtful; see the notes after them.", "structure": {"cell": {"a": 4.707, "c": 7.444}, "sites": [["Tb", "2a", 0, 0, 0], ["Ag", "2b", "1/3", "2/3", 0.1846], ["Sn", "2b", "1/3", "2/3", 0.78]], "relaxed_in": "r²SCAN", "starting_structure": "a calculated one from the Materials Project"}, "values": {"sites": {"Tb": {"Vzz_1e21_V_per_m2": null}, "Ag": {"Vzz_1e21_V_per_m2": 1.69, "asymmetry": 0.0, "Vzz_axis": "along c (towards a neighbouring Sn)"}, "Sn": {"Vzz_1e21_V_per_m2": 6.08, "asymmetry": 0.0}}}, "ground_state": {"method": "r²SCAN", "program": "our DFT code", "energy_above_hull_meV_per_atom": 0, "magnetic_order_without_4f_moments": "none"}, "notes_on_the_results": {"notes": ["In 10²¹ V/m², Vzz comes out as −3.3 (asymmetry 0.00) at Tb. That isn't given as a value, since the 4f electrons are frozen as a round shell, which leaves out their own gradient.", "By Löwdin's projections, Ag's d orbitals hold 9.74 electrons, and dxy + dx²−y² − (dxz + dyz)/2 − dz² is −0.04, with z along the axis of Vzz. These counts move charge from anions to cations, so they compare only between sites with like neighbours, and to about 0.03 electron. A positive imbalance makes Vzz more positive, but uneven p orbitals, which aren't counted, often outweigh it.", "At Sn, a coarser mesh of k-points may change the gradient by up to a quarter, or by 0.04 × 10²¹ V/m² where it is small."]}, "run_times": {"this_property": ["Our DFT code, r²SCAN single point with electric field gradients, 2 runs (6 atoms): 17 s (1,764 k-points) and 29 s (3,179 k-points) on 4 vCPUs (AMD EPYC).", "Our DFT code, r²SCAN single point (6 atoms, 847 k-points): 17 s on 4 vCPUs (AMD EPYC).", "Together these used 4.2 vCPU-minutes."]}}